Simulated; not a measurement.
{"formula": "Nb12IrIn3", "space_group": "Pmmm", "property": "orbital make-up of the electronic states", "method": {"name": "r²SCAN, with Löwdin's projections of the states", "program": "our DFT code", "known_error": "In our tests on 61 crystals, our DFT code and VASP agreed within 0.05 eV on a centre and 1 point on a share nine times in ten, but another choice of orbitals often changes a share by 10 to 60% of itself, and typically moves a centre by 0.1 eV, or by 0.3 for an early metal's d and 0.7 for a metal's p."}, "notes": ["Our DFT code projects the states on free atoms' orbitals, made orthogonal by Löwdin's method, and our own script averages over energy, so counts and shares are approximate.", "A shell's centre is the mean energy of the middle 80% of its filled states, over all its element's atoms, and its marks are the means around their 10% and 90% points. Its count includes its share of the bonds, so a formally empty shell has one too.", "Energies are from the Fermi level, and states are counted down to −12 eV, or −17 for Nb 4d, In 5s and In 5p. A shell may have gaps between its marks, so its centre is a mean and needn't be a level. Weight in a distant band can pull a mark far out, and the centre too.", "Densities of states are of both spins, and are converged to about 5%, except beside narrow peaks and in dips. Those at the Fermi level are averaged over about 0.1 eV, so beside a steep edge they take in its tail.", "The rest of the states lies in shells that aren't named, such as most elements' outer s, or in no orbital, as between the atoms. Most metals' empty p shells aren't projected on, so their neighbours' counts and shares take in part of that weight.", "These states are calculated without spin–orbit coupling, which would split In 5p and Ir 5d."], "structure": {"cell": {"a": 5.246, "b": 5.255, "c": 10.591}, "sites": [["Nb", "2i", 0.2575, 0, 0], ["Nb", "2j", 0.2435, 0, 0.5], ["Nb", "2r", 0, 0.5, 0.1158], ["Nb", "2r", 0, 0.5, 0.3692], ["Nb", "4v", 0.5, 0.257, 0.2412], ["Ir", "1f", 0.5, 0.5, 0], ["In", "1h", 0.5, 0.5, 0.5], ["In", "2q", 0, 0, 0.25]], "relaxed_in": "r²SCAN", "starting_structure": "a calculated one from the Alexandria database"}, "values": {"filled_shells": {"Nb 4d": {"electrons_per_atom": 4.2, "centre_eV": -1.95, "lower_mark_eV": -4.3, "upper_mark_eV": -0.4}, "Ir 5d": {"electrons_per_atom": 7.7, "centre_eV": -3.54, "lower_mark_eV": -4.4, "upper_mark_eV": -1.6}, "In 5s": {"electrons_per_atom": 1.0, "centre_eV": -6.58, "lower_mark_eV": -7.5, "upper_mark_eV": -3.4}, "In 5p": {"electrons_per_atom": 2.3, "centre_eV": -2.67, "lower_mark_eV": -4.4, "upper_mark_eV": -0.9}}, "states_at_the_fermi_level_per_eV_per_atom": 0.94, "mean_states_per_eV_per_atom_in_ranges_from_the_fermi_level": {"−1.5 to 0 eV": 0.97, "−0.3 to 0 eV": 0.96, "0 to 0.3 eV": 0.95, "0 to 1.5 eV": 0.69}, "shares_at_the_fermi_level_percent": {"Nb 4d": 84, "In 5p": 5, "Ir 5d": 2, "In 5s": 1, "the rest": 8}, "states_at_the_fermi_level_per_eV_per_atom_of_its_element": {"Nb 4d": 1.05, "Ir 5d": 0.3, "In 5s": 0.031, "In 5p": 0.25}}, "ground_state": {"method": "r²SCAN", "program": "our DFT code", "energy_above_hull_meV_per_atom": 17, "magnetic_order": "none"}, "notes_on_the_results": {"notes": ["Within 1.5 eV of the Fermi level the density of states, per eV and atom and averaged over about 0.1 eV, is highest (1.35) at −1.40 eV. It stays above half of that from −2.93 to −0.83 eV, which reaches beyond those 1.5 eV. Within 1.5 eV of the Fermi level it is lowest (0.49) at +0.90 eV."]}, "run_times": {"this_property": ["Our DFT code, r²SCAN single point with density of states (16 atoms, 196 k-points, 1,183-point k-mesh for the density of states): 50 s on 16 vCPUs (AMD EPYC)."]}}